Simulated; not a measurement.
{"formula": "Ti2Rh3Ga", "space_group": "P-3m1", "property": "relaxed structure and formation energy", "method": {"name": "r²SCAN", "program": "dft", "known_error": "On alloys and other crystals with few anions or none in our tests, it missed measured formation enthalpies by 0.05 eV per atom and volumes by 1.5% on average. Its competing phases and elements may have used any of our builds. Put on one zero, their energies agreed within 0.13 meV per atom in nine of ten, but about one magnetic run in fifty ended in another state."}, "notes": ["A learned potential took the relaxation's first steps, and DFT finished it. No distortion of lower symmetry was looked for, except any that an order of spins or orbitals brings, so the crystal may be unstable against one.", "The hull is built from a list of measured and predicted phases of these elements, in the same method. Most of those were relaxed by a learned potential and then loosely by DFT, which in a few left the potential's cell as it was.", "In our tests the cohesive energies of 22 transition metals missed by 0.4 eV per atom on average, and a compound carries its elements' errors in proportion.", "The states at the Fermi level are averaged over about 0.1 eV.", "A label such as Ti1 counts that element's sites, in the structure's order.", "The formation energy is relative to ω-Ti (lower in r²SCAN than its usual form), fcc Rh and α-Ga.", "Our list of phases has no other structure of this formula, so none was compared."], "values": {"formation_energy_eV_per_atom": -0.858, "energy_above_hull_meV_per_atom": 48, "cohesive_energy_eV_per_atom": 5.61, "band_gap_eV": 0.0, "states_at_fermi_level_per_eV_per_atom": 0.87, "unenhanced_sommerfeld_coefficient_mJ_per_K2_per_mol_of_atoms": 2.05, "density_g_per_cm3": 9.18, "volume_Å3_per_atom": 14.29, "magnetic_order": "none", "dimensions_of_bonding": 3, "is_polar": false, "nearest_neighbours_Å": {"Rh–Ga": 2.59, "Ti–Rh": 2.61}, "neighbours": {"Ti1": "8 Rh (6 at 2.69 and 2 at 2.72 Å) and 6 Ti at 3.08 Å", "Ti2": "8 Rh (6 at 2.63 and 2 at 2.64 Å) and 6 Ga at 3.03 Å", "Ti3": "8 Rh at 2.61 to 2.85 Å, 3 Ga at 3.06 Å and 3 Ti at 3.08 Å", "Rh1": "5 Ti (4 at 2.64 and 1 at 2.72 Å), 3 Ga at 2.64 Å and 6 Rh (3 at 3.00 and 3 at 3.05 Å)", "Rh2": "4 Ga (1 at 2.62 and 3 at 2.63 Å), 4 Ti (3 at 2.63 and 1 at 2.67 Å) and 6 Rh (3 at 3.03 and 3 at 3.05 Å)", "Rh3": "1 Ga at 2.59 Å, 7 Ti (3 at 2.61, 3 at 2.69 and 1 at 2.85 Å) and 3 Rh at 3.00 Å", "Ga": "8 Rh at 2.59 to 2.64 Å and 6 Ti (3 at 3.03 and 3 at 3.06 Å)"}, "lowest_mixture_of_other_formulas": [{"formula": "Rh2TiGa", "space_group": "I4/mmm", "share_of_atoms": 0.667, "formation_energy_eV_per_atom": -0.951, "structure_is_from": "OQMD"}, {"formula": "TiRh", "space_group": "Cmcm", "share_of_atoms": 0.333, "formation_energy_eV_per_atom": -0.814, "structure_is_by_analogy": true}], "energy_above_that_mixture_meV_per_atom": 48}, "structure": {"cell": {"a": 4.299, "c": 10.716}, "sites": [["Ti", "1a", 0, 0, 0], ["Ti", "1b", 0, 0, 0.5], ["Ti", "2d", "1/3", "2/3", 0.1699], ["Rh", "2c", 0, 0, 0.2535], ["Rh", "2d", "1/3", "2/3", 0.4186], ["Rh", "2d", "1/3", "2/3", 0.9042], ["Ga", "2d", "1/3", "2/3", 0.6628]], "relaxed_in": "r²SCAN", "before_relaxation": {"source": "a calculated one from the Alexandria database", "space_group": "P-3m1", "cell": {"a": 4.335, "c": 10.766}, "sites": [["Ti", "1a", 0, 0, 0], ["Ti", "1b", 0, 0, 0.5], ["Ti", "2d", "1/3", "2/3", 0.1685], ["Rh", "2c", 0, 0, 0.2528], ["Rh", "2d", "1/3", "2/3", 0.4185], ["Rh", "2d", "1/3", "2/3", 0.9066], ["Ga", "2d", "1/3", "2/3", 0.6635]]}}, "notes_on_the_results": {"notes": ["No lower state came from starting with parallel or opposed spins. The first, coarse run had moments, which died in the relaxation."]}, "run_times": {"relaxation_and_ground_state": ["The learned potential PET-MAD, first guess at the structure, which DFT may not use (12 atoms): 11 s on 4 vCPUs (Intel Xeon).", "r²SCAN single point, 16 runs (12 atoms): from 9 s (243 k-points, light settings) to 27 s (243 k-points, spin-polarised, light settings) on 4 vCPUs (AMD EPYC), summing to 4.9 min.", "r²SCAN single point, 3 runs (24 atoms, 128 k-points, spin-polarised, light settings): 12 to 27 s each on 16 vCPUs (AMD EPYC), summing to 64 s.", "r²SCAN relaxation, 2 runs (12 atoms, 243 k-points, spin-polarised, 8 steps): 18 to 25 s each on 16 vCPUs (AMD EPYC).", "r²SCAN single point with band energies (12 atoms, 243 k-points, bands at 139 k-points): 11 s on 16 vCPUs (AMD EPYC).", "Together these used 52 vCPU-minutes."]}}